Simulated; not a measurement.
{"series": "A molecule breaks one of a surface atom's bonds (the etchant: HCl; the surface: β-Si₃N₄(0001) with 6.0 NH₂ and 6.0 NH per nm²; the site: 1; the bond: to *N (a back bond); the atom's end groups: F₃; the atom's bonds to the solid: 1; the earlier steps: 2 × HF)", "what_changes": "the proton's relay", "about": "These values are gathered from the members' own records, and the series may have further members that aren't given here. A pair of members is compared in the methods that have both. The methods disagree on it if two put it in opposite orders, each by more than any stated margin, and it's otherwise too close to tell if one is within that margin. Signs are counted likewise. A percentage is null where the mean size is within the margin. Agreement between methods doesn't show that they're right.", "quantities": [{"quantity": "the barrier from the lowest earlier minimum on the surface to the saddle, in eV", "methods_and_checks": ["Plane-wave PAW DFT on slabs in the DFT code, with no zero-point terms. A learned potential proposed the structures, r²SCAN+rVV10 converged them, and any other method is a single point on those. Where 17 saddles from the same search were set against experiments, mostly for small molecules on silicon and metals, r²SCAN+rVV10's energy from the gas was off by 0.38 eV on average (70% of their mean size), and too low in 16. Against seven measured activation energies of eliminations from silanes, halodisilanes and germanes in the gas, r²SCAN+rVV10 with zero-point terms was off by 0.18 eV on average (8%), and missed our mark on the changes between like reactions (0.28 eV off, or about 100% of their mean size). On those molecules ωB97M-V (7%) and CCSD(T) (5%) met our marks. The highest step of one atom's removal didn't predict the measured activation energies of eight whole etches of Si and SiO₂, and missed our mark. Three of those, all by halogens or their atoms, had a stage for which no path to a stable product was found, and the other five were off by 0.8 eV on average (about 80%). RPBE has no dispersion term, so can put a state that dispersion binds, as it does a large adsorbed molecule, far too high. The methods' agreement is therefore also counted without it. A value “on a cluster” is a hybrid's on the slab, corrected to the named method on a cluster that is cut from it, and so isn't independent of that hybrid's."], "members": [{"member": "H₂O", "note": "Its own record lists a doubt. In its adsorbed complex a proton is shared or has passed to a base. Its path starts after some of the surface's atoms have changed their bonds, whose barrier wasn't calculated. It counts from a form of the surface 0.13 eV below the prepared one.", "r²SCAN+rVV10": 1.35, "CCSD(T) on a cluster": 1.43, "HSE06-D3(BJ)": 1.45, "rev-vdW-DF2": 1.31, "RPBE": 1.32, "ωB97M-V": 1.45}, {"member": "none", "note": "Its own record lists a doubt. In its adsorbed complex a proton is shared or has passed to a base. It counts from a form of the surface 0.13 eV below the prepared one.", "r²SCAN+rVV10": 1.44, "CCSD(T) on a cluster": 1.42, "HSE06-D3(BJ)": 1.49, "rev-vdW-DF2": 1.33, "RPBE": 1.33, "ωB97M-V": 1.47}], "agreement": {"margin": 0.03, "all methods but CCSD(T) on a cluster and RPBE": {"on_each_member's_sign": {"agree": 2, "disagree": 0}, "on_each_pair's_order": {"agree": 0, "disagree": 0, "too_close_to_tell": 1}}, "all methods": {"on_each_member's_sign": {"agree": 2, "disagree": 0}, "on_each_pair's_order": {"agree": 0, "disagree": 0, "too_close_to_tell": 1}}, "HSE06-D3(BJ) against r²SCAN+rVV10": {"on_each_member's_sign": {"agree": 2, "disagree": 0}, "on_each_pair's_order": {"agree": 1, "disagree": 0}, "mean_difference": 0.075, "mean_absolute_difference_as_percent_of_the_mean_size": 5.4, "mean_absolute_difference_in_changes_between_members_as_percent_of_their_mean_size": 55.6}, "rev-vdW-DF2 against r²SCAN+rVV10": {"on_each_member's_sign": {"agree": 2, "disagree": 0}, "on_each_pair's_order": {"agree": 0, "disagree": 0, "too_close_to_tell": 1}, "mean_difference": -0.075, "mean_absolute_difference_as_percent_of_the_mean_size": 5.4, "mean_absolute_difference_in_changes_between_members_as_percent_of_their_mean_size": 77.8}, "ωB97M-V against r²SCAN+rVV10": {"on_each_member's_sign": {"agree": 2, "disagree": 0}, "on_each_pair's_order": {"agree": 0, "disagree": 0, "too_close_to_tell": 1}, "mean_difference": 0.065, "mean_absolute_difference_as_percent_of_the_mean_size": 4.7, "mean_absolute_difference_in_changes_between_members_as_percent_of_their_mean_size": 77.8}, "CCSD(T) on a cluster against r²SCAN+rVV10": {"on_each_member's_sign": {"agree": 2, "disagree": 0}, "on_each_pair's_order": {"agree": 0, "disagree": 0, "too_close_to_tell": 1}, "mean_difference": 0.03, "mean_absolute_difference_as_percent_of_the_mean_size": 3.6, "mean_absolute_difference_in_changes_between_members_as_percent_of_their_mean_size": 111.1}, "RPBE against r²SCAN+rVV10": {"on_each_member's_sign": {"agree": 2, "disagree": 0}, "on_each_pair's_order": {"agree": 0, "disagree": 0, "too_close_to_tell": 1}, "mean_difference": -0.07, "mean_absolute_difference_as_percent_of_the_mean_size": 5.0, "mean_absolute_difference_in_changes_between_members_as_percent_of_their_mean_size": 88.9}}}, {"quantity": "the largest rise on the whole way from the reactants to the products, any desorption included, in eV", "methods_and_checks": ["Plane-wave PAW DFT on slabs in the DFT code, with no zero-point terms. A learned potential proposed the structures, r²SCAN+rVV10 converged them, and any other method is a single point on those. Where 17 saddles from the same search were set against experiments, mostly for small molecules on silicon and metals, r²SCAN+rVV10's energy from the gas was off by 0.38 eV on average (70% of their mean size), and too low in 16. Against seven measured activation energies of eliminations from silanes, halodisilanes and germanes in the gas, r²SCAN+rVV10 with zero-point terms was off by 0.18 eV on average (8%), and missed our mark on the changes between like reactions (0.28 eV off, or about 100% of their mean size). On those molecules ωB97M-V (7%) and CCSD(T) (5%) met our marks. The highest step of one atom's removal didn't predict the measured activation energies of eight whole etches of Si and SiO₂, and missed our mark. Three of those, all by halogens or their atoms, had a stage for which no path to a stable product was found, and the other five were off by 0.8 eV on average (about 80%). RPBE has no dispersion term, so can put a state that dispersion binds, as it does a large adsorbed molecule, far too high. The methods' agreement is therefore also counted without it. A value “on a cluster” is a hybrid's on the slab, corrected to the named method on a cluster that is cut from it, and so isn't independent of that hybrid's."], "members": [{"member": "H₂O", "note": "Its own record lists a doubt. In its adsorbed complex a proton is shared or has passed to a base. Its path starts after some of the surface's atoms have changed their bonds, whose barrier wasn't calculated. It counts from a form of the surface 0.13 eV below the prepared one. It includes the relay's own desorption.", "r²SCAN+rVV10": 1.71, "CCSD(T) on a cluster": 1.43, "HSE06-D3(BJ)": 1.75, "rev-vdW-DF2": 1.52, "RPBE": 1.32, "ωB97M-V": 1.55}, {"member": "none", "note": "Its own record lists a doubt. In its adsorbed complex a proton is shared or has passed to a base. It counts from a form of the surface 0.13 eV below the prepared one.", "r²SCAN+rVV10": 1.44, "CCSD(T) on a cluster": 1.42, "HSE06-D3(BJ)": 1.49, "rev-vdW-DF2": 1.33, "RPBE": 1.33, "ωB97M-V": 1.47}], "agreement": {"margin": 0.03, "all methods but CCSD(T) on a cluster and RPBE": {"on_each_member's_sign": {"agree": 2, "disagree": 0}, "on_each_pair's_order": {"agree": 1, "disagree": 0}}, "all methods": {"on_each_member's_sign": {"agree": 2, "disagree": 0}, "on_each_pair's_order": {"agree": 0, "disagree": 0, "too_close_to_tell": 1}}, "HSE06-D3(BJ) against r²SCAN+rVV10": {"on_each_member's_sign": {"agree": 2, "disagree": 0}, "on_each_pair's_order": {"agree": 1, "disagree": 0}, "mean_difference": 0.045, "mean_absolute_difference_as_percent_of_the_mean_size": 2.9, "mean_absolute_difference_in_changes_between_members_as_percent_of_their_mean_size": 3.7}, "rev-vdW-DF2 against r²SCAN+rVV10": {"on_each_member's_sign": {"agree": 2, "disagree": 0}, "on_each_pair's_order": {"agree": 1, "disagree": 0}, "mean_difference": -0.15, "mean_absolute_difference_as_percent_of_the_mean_size": 9.5, "mean_absolute_difference_in_changes_between_members_as_percent_of_their_mean_size": 29.6}, "ωB97M-V against r²SCAN+rVV10": {"on_each_member's_sign": {"agree": 2, "disagree": 0}, "on_each_pair's_order": {"agree": 1, "disagree": 0}, "mean_difference": -0.065, "mean_absolute_difference_as_percent_of_the_mean_size": 6.0, "mean_absolute_difference_in_changes_between_members_as_percent_of_their_mean_size": 70.4}, "CCSD(T) on a cluster against r²SCAN+rVV10": {"on_each_member's_sign": {"agree": 2, "disagree": 0}, "on_each_pair's_order": {"agree": 0, "disagree": 0, "too_close_to_tell": 1}, "mean_difference": -0.15, "mean_absolute_difference_as_percent_of_the_mean_size": 9.5, "mean_absolute_difference_in_changes_between_members_as_percent_of_their_mean_size": 96.3}, "RPBE against r²SCAN+rVV10": {"on_each_member's_sign": {"agree": 2, "disagree": 0}, "on_each_pair's_order": {"agree": 0, "disagree": 0, "too_close_to_tell": 1}, "mean_difference": -0.25, "mean_absolute_difference_as_percent_of_the_mean_size": 15.9, "mean_absolute_difference_in_changes_between_members_as_percent_of_their_mean_size": 103.7}}}, {"quantity": "the saddle's energy from the gas, in eV", "methods_and_checks": ["Plane-wave PAW DFT on slabs in the DFT code, with no zero-point terms. A learned potential proposed the structures, r²SCAN+rVV10 converged them, and any other method is a single point on those. Where 17 saddles from the same search were set against experiments, mostly for small molecules on silicon and metals, r²SCAN+rVV10's energy from the gas was off by 0.38 eV on average (70% of their mean size), and too low in 16. Against seven measured activation energies of eliminations from silanes, halodisilanes and germanes in the gas, r²SCAN+rVV10 with zero-point terms was off by 0.18 eV on average (8%), and missed our mark on the changes between like reactions (0.28 eV off, or about 100% of their mean size). On those molecules ωB97M-V (7%) and CCSD(T) (5%) met our marks. The highest step of one atom's removal didn't predict the measured activation energies of eight whole etches of Si and SiO₂, and missed our mark. Three of those, all by halogens or their atoms, had a stage for which no path to a stable product was found, and the other five were off by 0.8 eV on average (about 80%). RPBE has no dispersion term, so can put a state that dispersion binds, as it does a large adsorbed molecule, far too high. The methods' agreement is therefore also counted without it. A value “on a cluster” is a hybrid's on the slab, corrected to the named method on a cluster that is cut from it, and so isn't independent of that hybrid's."], "members": [{"member": "H₂O", "note": "Its own record lists a doubt. In its adsorbed complex a proton is shared or has passed to a base. Its path starts after some of the surface's atoms have changed their bonds, whose barrier wasn't calculated. It counts from a form of the surface 0.13 eV below the prepared one.", "r²SCAN+rVV10": -0.36, "CCSD(T) on a cluster": 0.06, "HSE06-D3(BJ)": -0.27, "rev-vdW-DF2": -0.28, "RPBE": 0.67, "ωB97M-V": -0.04}, {"member": "none", "note": "Its own record lists a doubt. In its adsorbed complex a proton is shared or has passed to a base. It counts from a form of the surface 0.13 eV below the prepared one.", "r²SCAN+rVV10": 0.31, "CCSD(T) on a cluster": 0.46, "HSE06-D3(BJ)": 0.35, "rev-vdW-DF2": 0.32, "RPBE": 0.84, "ωB97M-V": 0.45}], "agreement": {"margin": 0.03, "all methods but CCSD(T) on a cluster and RPBE": {"on_each_member's_sign": {"agree": 2, "disagree": 0}, "on_each_pair's_order": {"agree": 1, "disagree": 0}}, "all methods": {"on_each_member's_sign": {"agree": 1, "disagree": 1}, "on_each_pair's_order": {"agree": 1, "disagree": 0}}, "HSE06-D3(BJ) against r²SCAN+rVV10": {"on_each_member's_sign": {"agree": 2, "disagree": 0}, "on_each_pair's_order": {"agree": 1, "disagree": 0}, "mean_difference": 0.065, "mean_absolute_difference_as_percent_of_the_mean_size": 19.4, "mean_absolute_difference_in_changes_between_members_as_percent_of_their_mean_size": 7.5}, "rev-vdW-DF2 against r²SCAN+rVV10": {"on_each_member's_sign": {"agree": 2, "disagree": 0}, "on_each_pair's_order": {"agree": 1, "disagree": 0}, "mean_difference": 0.045, "mean_absolute_difference_as_percent_of_the_mean_size": 13.4, "mean_absolute_difference_in_changes_between_members_as_percent_of_their_mean_size": 10.4}, "ωB97M-V against r²SCAN+rVV10": {"on_each_member's_sign": {"agree": 2, "disagree": 0}, "on_each_pair's_order": {"agree": 1, "disagree": 0}, "mean_difference": 0.23, "mean_absolute_difference_as_percent_of_the_mean_size": 68.7, "mean_absolute_difference_in_changes_between_members_as_percent_of_their_mean_size": 26.9}, "CCSD(T) on a cluster against r²SCAN+rVV10": {"on_each_member's_sign": {"agree": 1, "disagree": 1}, "on_each_pair's_order": {"agree": 1, "disagree": 0}, "mean_difference": 0.285, "mean_absolute_difference_as_percent_of_the_mean_size": 85.1, "mean_absolute_difference_in_changes_between_members_as_percent_of_their_mean_size": 40.3}, "RPBE against r²SCAN+rVV10": {"on_each_member's_sign": {"agree": 1, "disagree": 1}, "on_each_pair's_order": {"agree": 1, "disagree": 0}, "mean_difference": 0.78, "mean_absolute_difference_as_percent_of_the_mean_size": 232.8, "mean_absolute_difference_in_changes_between_members_as_percent_of_their_mean_size": 74.6}}}, {"quantity": "the adsorption energy, in eV", "methods_and_checks": ["Plane-wave PAW DFT on slabs in the DFT code, with no zero-point terms. A learned potential proposed the structures, r²SCAN+rVV10 converged them, and any other method is a single point on those. Where 17 saddles from the same search were set against experiments, mostly for small molecules on silicon and metals, r²SCAN+rVV10's energy from the gas was off by 0.38 eV on average (70% of their mean size), and too low in 16. Against seven measured activation energies of eliminations from silanes, halodisilanes and germanes in the gas, r²SCAN+rVV10 with zero-point terms was off by 0.18 eV on average (8%), and missed our mark on the changes between like reactions (0.28 eV off, or about 100% of their mean size). On those molecules ωB97M-V (7%) and CCSD(T) (5%) met our marks. The highest step of one atom's removal didn't predict the measured activation energies of eight whole etches of Si and SiO₂, and missed our mark. Three of those, all by halogens or their atoms, had a stage for which no path to a stable product was found, and the other five were off by 0.8 eV on average (about 80%). RPBE has no dispersion term, so can put a state that dispersion binds, as it does a large adsorbed molecule, far too high. The methods' agreement is therefore also counted without it. A value “on a cluster” is a hybrid's on the slab, corrected to the named method on a cluster that is cut from it, and so isn't independent of that hybrid's."], "members": [{"member": "H₂O", "note": "Its own record lists a doubt. In its adsorbed complex a proton is shared or has passed to a base. Its path starts after some of the surface's atoms have changed their bonds, whose barrier wasn't calculated. It counts from a form of the surface 0.13 eV below the prepared one.", "r²SCAN+rVV10": -1.72, "CCSD(T) on a cluster": -1.37, "HSE06-D3(BJ)": -1.72, "rev-vdW-DF2": -1.59, "RPBE": -0.65, "ωB97M-V": -1.49}, {"member": "none", "note": "Its own record lists a doubt. In its adsorbed complex a proton is shared or has passed to a base. It counts from a form of the surface 0.13 eV below the prepared one.", "r²SCAN+rVV10": -1.13, "CCSD(T) on a cluster": -0.96, "HSE06-D3(BJ)": -1.14, "rev-vdW-DF2": -1.01, "RPBE": -0.49, "ωB97M-V": -1.02}], "agreement": {"margin": 0.03, "all methods but CCSD(T) on a cluster and RPBE": {"on_each_member's_sign": {"agree": 2, "disagree": 0}, "on_each_pair's_order": {"agree": 1, "disagree": 0}}, "all methods": {"on_each_member's_sign": {"agree": 2, "disagree": 0}, "on_each_pair's_order": {"agree": 1, "disagree": 0}}, "HSE06-D3(BJ) against r²SCAN+rVV10": {"on_each_member's_sign": {"agree": 2, "disagree": 0}, "on_each_pair's_order": {"agree": 1, "disagree": 0}, "mean_difference": -0.005, "mean_absolute_difference_as_percent_of_the_mean_size": 0.4, "mean_absolute_difference_in_changes_between_members_as_percent_of_their_mean_size": 1.7}, "rev-vdW-DF2 against r²SCAN+rVV10": {"on_each_member's_sign": {"agree": 2, "disagree": 0}, "on_each_pair's_order": {"agree": 1, "disagree": 0}, "mean_difference": 0.125, "mean_absolute_difference_as_percent_of_the_mean_size": 8.8, "mean_absolute_difference_in_changes_between_members_as_percent_of_their_mean_size": 1.7}, "ωB97M-V against r²SCAN+rVV10": {"on_each_member's_sign": {"agree": 2, "disagree": 0}, "on_each_pair's_order": {"agree": 1, "disagree": 0}, "mean_difference": 0.17, "mean_absolute_difference_as_percent_of_the_mean_size": 11.9, "mean_absolute_difference_in_changes_between_members_as_percent_of_their_mean_size": 20.3}, "CCSD(T) on a cluster against r²SCAN+rVV10": {"on_each_member's_sign": {"agree": 2, "disagree": 0}, "on_each_pair's_order": {"agree": 1, "disagree": 0}, "mean_difference": 0.26, "mean_absolute_difference_as_percent_of_the_mean_size": 18.2, "mean_absolute_difference_in_changes_between_members_as_percent_of_their_mean_size": 30.5}, "RPBE against r²SCAN+rVV10": {"on_each_member's_sign": {"agree": 2, "disagree": 0}, "on_each_pair's_order": {"agree": 1, "disagree": 0}, "mean_difference": 0.855, "mean_absolute_difference_as_percent_of_the_mean_size": 60.0, "mean_absolute_difference_in_changes_between_members_as_percent_of_their_mean_size": 72.9}}}, {"quantity": "the reaction energy, in eV", "methods_and_checks": ["Plane-wave PAW DFT on slabs in the DFT code, with no zero-point terms. A learned potential proposed the structures, r²SCAN+rVV10 converged them, and any other method is a single point on those. Where 17 saddles from the same search were set against experiments, mostly for small molecules on silicon and metals, r²SCAN+rVV10's energy from the gas was off by 0.38 eV on average (70% of their mean size), and too low in 16. Against seven measured activation energies of eliminations from silanes, halodisilanes and germanes in the gas, r²SCAN+rVV10 with zero-point terms was off by 0.18 eV on average (8%), and missed our mark on the changes between like reactions (0.28 eV off, or about 100% of their mean size). On those molecules ωB97M-V (7%) and CCSD(T) (5%) met our marks. The highest step of one atom's removal didn't predict the measured activation energies of eight whole etches of Si and SiO₂, and missed our mark. Three of those, all by halogens or their atoms, had a stage for which no path to a stable product was found, and the other five were off by 0.8 eV on average (about 80%). RPBE has no dispersion term, so can put a state that dispersion binds, as it does a large adsorbed molecule, far too high. The methods' agreement is therefore also counted without it. A value “on a cluster” is a hybrid's on the slab, corrected to the named method on a cluster that is cut from it, and so isn't independent of that hybrid's. A relay comes back unchanged, so it can't change this energy. Any differences here only show which forms of the surface and the product each case's search found."], "members": [{"member": "H₂O", "note": "Its own record lists a doubt. In its adsorbed complex a proton is shared or has passed to a base. Its path starts after some of the surface's atoms have changed their bonds, whose barrier wasn't calculated. It counts from a form of the surface 0.13 eV below the prepared one.", "r²SCAN+rVV10": -0.01, "CCSD(T) on a cluster": 0.0, "HSE06-D3(BJ)": 0.03, "rev-vdW-DF2": -0.07, "RPBE": -0.59, "ωB97M-V": 0.06}, {"member": "none", "note": "Its own record lists a doubt. In its adsorbed complex a proton is shared or has passed to a base. It counts from a form of the surface 0.13 eV below the prepared one. ", "r²SCAN+rVV10": -0.02, "CCSD(T) on a cluster": -0.03, "HSE06-D3(BJ)": 0.03, "rev-vdW-DF2": -0.08, "RPBE": -0.58, "ωB97M-V": 0.04}], "agreement": {"margin": 0.03, "all methods but CCSD(T) on a cluster and RPBE": {"on_each_member's_sign": {"agree": 0, "disagree": 2}, "on_each_pair's_order": {"agree": 0, "disagree": 0, "too_close_to_tell": 1}}, "all methods": {"on_each_member's_sign": {"agree": 0, "disagree": 2}, "on_each_pair's_order": {"agree": 0, "disagree": 0, "too_close_to_tell": 1}}, "HSE06-D3(BJ) against r²SCAN+rVV10": {"on_each_member's_sign": {"agree": 0, "disagree": 0, "too_close_to_tell": 2}, "on_each_pair's_order": {"agree": 0, "disagree": 0, "too_close_to_tell": 1}, "mean_difference": 0.045, "mean_absolute_difference_as_percent_of_the_mean_size": null, "mean_absolute_difference_in_changes_between_members_as_percent_of_their_mean_size": null}, "rev-vdW-DF2 against r²SCAN+rVV10": {"on_each_member's_sign": {"agree": 0, "disagree": 0, "too_close_to_tell": 2}, "on_each_pair's_order": {"agree": 0, "disagree": 0, "too_close_to_tell": 1}, "mean_difference": -0.06, "mean_absolute_difference_as_percent_of_the_mean_size": null, "mean_absolute_difference_in_changes_between_members_as_percent_of_their_mean_size": null}, "ωB97M-V against r²SCAN+rVV10": {"on_each_member's_sign": {"agree": 0, "disagree": 0, "too_close_to_tell": 2}, "on_each_pair's_order": {"agree": 0, "disagree": 0, "too_close_to_tell": 1}, "mean_difference": 0.065, "mean_absolute_difference_as_percent_of_the_mean_size": null, "mean_absolute_difference_in_changes_between_members_as_percent_of_their_mean_size": null}, "CCSD(T) on a cluster against r²SCAN+rVV10": {"on_each_member's_sign": {"agree": 0, "disagree": 0, "too_close_to_tell": 2}, "on_each_pair's_order": {"agree": 0, "disagree": 0, "too_close_to_tell": 1}, "mean_difference": 0.0, "mean_absolute_difference_as_percent_of_the_mean_size": null, "mean_absolute_difference_in_changes_between_members_as_percent_of_their_mean_size": null}, "RPBE against r²SCAN+rVV10": {"on_each_member's_sign": {"agree": 0, "disagree": 0, "too_close_to_tell": 2}, "on_each_pair's_order": {"agree": 0, "disagree": 0, "too_close_to_tell": 1}, "mean_difference": -0.57, "mean_absolute_difference_as_percent_of_the_mean_size": null, "mean_absolute_difference_in_changes_between_members_as_percent_of_their_mean_size": null}}}]}